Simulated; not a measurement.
{"formula": "Ba6AgAu5", "space_group": "Immm", "property": "Bader charges", "method": {"name": "r²SCAN, with Bader's analysis of the density", "program": "our DFT code", "known_error": "In our tests on over 100 crystals, our DFT code's and VASP's mean charges of an element differed by 0.01 e in the median, and by about 0.3 e at most, in perchlorates, where our DFT code's match a calculation with all the electrons."}, "notes": ["A Bader charge is not an oxidation state: in a salt it's usually smaller, and in an alloy it also counts how the atoms share the space.", "Our own script averages the atoms' charges, and gives any maximum of the density on a bond between two like atoms of a non-metal or metalloid to those atoms.", "Electrons between the atoms, as in an electride, count as an atom's unless the density has a maximum there.", "The values leave out spin–orbit coupling."], "values": {"mean_charges_e": {"Ba": 1.22, "Ag": -0.97, "Au": -1.27}, "mean_basin_volumes_Å3": {"Ba": 27.8, "Ag": 34.6, "Au": 36.7}}, "structure": {"cell": {"a": 5.643, "b": 8.025, "c": 16.986}, "sites": [["Ba", "4g", 0, 0.2559, 0], ["Ba", "8l", 0, 0.2472, 0.3311], ["Ag", "2b", 0, 0.5, 0.5], ["Au", "2c", 0.5, 0.5, 0], ["Au", "4i", 0, 0, 0.1624], ["Au", "4j", 0.5, 0, 0.3327]], "relaxed_in": "r²SCAN", "starting_structure": "a calculated one from the Alexandria database"}, "ground_state": {"method": "r²SCAN", "program": "our DFT code", "energy_above_hull_meV_per_atom": 30, "magnetic_order": "none"}, "run_times": {"this_property": ["Our DFT code, r²SCAN single point with Bader charges (12 atoms, 243 k-points): 13 s on 16 vCPUs (AMD EPYC)."]}}